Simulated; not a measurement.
{"formula": "VMnNi2", "space_group": "P4/mmm", "property": "optical response and colour of a metal", "method": {"name": "r²SCAN", "program": "dft", "known_error": "In our tests on 21 metals, its reflectance near 633 nm missed the measured one by 4 percentage points in the median, but by 19 to 28 in copper, TiN and AuAl₂, and in an earlier test by 38 in VN."}, "notes": ["The spectrum is that of independent particles, without local fields or spin–orbit coupling. The free electrons' damping isn't calculated, but taken as 0.1 eV. The transitions between bands are smeared by 0.1 eV, and their lifetimes, which would smooth peaks and dips, are left out.", "A reflectance is a flat surface's at normal incidence, and the colour is that of its mirror reflection in daylight. They and ε are means over polarisations. The film is free-standing and has that mean ε, and the sunlight is AM1.5G. The sphere is far smaller than the wavelength, and a value for a range is a mean over photon energy. The dip is the lowest clear local minimum from 390 to 750 nm, and its place is only rough.", "These are the figures of the magnetic order that is given, and can change much with that order. The plasma energy and colour can be far off if the moments are false.", "The lowest plasmon is taken as the first energy at which ε₁ rises through zero with an ε₂ under 2, or under 5 if that zero is sharp. The strongest peak of energy loss can lie far higher. Over 8 eV ε₁ often grazes zero, so the plasmon can be many eV wide, and another zero could have counted. Its energy hasn't been tested against measurement.", "The remaining notes are on the crystal's structure and ground state.", "r²SCAN can give a metal moments that are too large, or that the real one lacks, and can choose the wrong order."], "values": {"unscreened_plasma_energy_of_free_electrons_eV": 3.66, "least_unscreened_plasma_energy_over_polarisations_eV": 3.6, "polarisation_of_plasmon_and_onset": "none, as they are those of the mean ε", "lowest_plasmon_eV": 13.03, "interband_onset_eV": null, "reflectance_percent": {"450 nm": 60, "550 nm": 65, "633 nm": 64, "650 nm": 64}, "permittivity_at_633_nm": {"ε1": 4.2, "ε2": 44}, "dip_in_reflectance": {"wavelength_nm": 410, "reflectance_percent": 60}, "interband_ε2": {"0.5 eV": 26, "0.75 eV": 22, "1 eV": 28, "1.25 eV": 33, "1.5 eV": 42, "2 eV": 42, "3 eV": 23, "5 eV": 8.3}, "colour_CIELAB": {"L*": 84, "a*": -2, "b*": 3, "C*": 4}, "sunlight_absorbed_by_an_opaque_piece_percent": 39, "daylight_through_a_10_nm_film_percent": 10, "width_of_hyperbolic_range_eV": 0.0, "absorption_of_a_small_sphere_in_water_um2_per_um3": {"400 to 700 nm": 8.7, "700 to 1350 nm": 2.4}, "mean_interband_ε2_from_800_to_2500_nm": 30}, "structure": {"cell": {"a": 3.574, "c": 3.659}, "sites": [["V", "1a", 0, 0, 0], ["Mn", "1c", 0.5, 0.5, 0], ["Ni", "2e", 0, 0.5, 0.5]], "relaxed_in": "r²SCAN", "starting_structure": "a calculated one from the Alexandria database"}, "ground_state": {"method": "r²SCAN", "program": "dft", "energy_above_hull_meV_per_atom": 0, "magnetic_order": "ferrimagnetic"}, "notes_on_the_results": {"notes": ["The free electrons' plasma energy is 3.66 eV (3.6 across c and 3.8 along c). The mean ε₁ first rises through zero at 0.59 eV, but with an ε₂ of 30 that is too damped to count as a plasmon. The lowest zero that is sharp, or has little loss, is the plasmon at 13.03 eV.", "Up to 8 eV, the mean ε₂ of the transitions between bands has a local peak of 45 at 1.8 eV. It is already over 1 at 0.3 eV, the lowest energy that is looked at, so no onset is given. A clear window, in which it stays under 1 just above the plasmon, is looked for only where the plasmon lies under 5 eV.", "At 633 nm, depending on the polarisation, it reflects 66% across c and 61% along c, a contrast of 4 points by the unrounded values.", "The absorption of a small sphere of it in water has no strong, clear peak between 0.5 and 5 eV, but rises to 61 μm² per μm³ by 5 eV. The sphere's plasmon needs ε₁ near −3.5 and a small ε₂.", "From 2.04 eV to 2.29 eV, ε₁ is negative for one polarisation and positive for another, and that is the widest of several such stretches. But to count as hyperbolic it has to be larger in size than ε₂ in both, and no such range is 0.05 eV wide. Within that stretch it comes nearest at 2.20 eV, where ε is −4.5 + 39i across c and 4.1 + 37i along c."]}, "run_times": {"this_property": ["r²SCAN single point with independent-particle optics (4 atoms, 4,394 k-points, 69 bands, k·p interpolation between the k-points, spin-polarised): 3.8 min on 4 vCPUs (AMD EPYC)."]}}